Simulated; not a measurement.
{"formula": "Sr3CaTe4", "space_group": "Cmmm", "property": "infrared spectrum", "method": {"name": "r²SCAN+rVV10, from the harmonic vibrations at Γ and the Born charges, with the response to a field in r²SCAN", "program": "dft", "known_error": "In our tests of r²SCAN on 200 measured infrared and Raman lines of 41 crystals, half of the frequencies were within 1.6% and nine in ten within 7%, soft ones worst, but no intensity was compared with a measurement."}, "notes": ["By symmetry, the optical modes are 2Ag + 2B1g + B2g + B3g, seen in Raman spectra alone; 4B1u + 5B2u + 5B3u, seen in infrared spectra alone; and Au, seen in neither.", "Only a few kinds of bond are examined in naming a mode's motion, so it may also stretch others.", "The lines are at their harmonic, transverse frequencies. Stability away from Γ wasn't calculated. Intensities are areas, averaged over directions and for a mole of the formula as it's written. A relative one has the largest as 100, and is null where symmetry forbids the line. Brackets give the direction of the field that is absorbed. Only the main shares of the kinetic energy are given.", "The values leave out spin–orbit coupling.", "The remaining notes are on the crystal's structure and ground state.", "The gap in r²SCAN+rVV10 is typically 20 to 30% too narrow, by our tests.", "With spin–orbit coupling a gap in r²SCAN+rVV10 is usually too narrow, so it needn't be nearer the real one than the gap without."], "values": {"infrared_active_lines": 14, "strongest_line_cm-1": 131, "its_intensity_km_per_mol": 365, "total_intensity_km_per_mol": 1480, "highest_polar_longitudinal_frequency_cm-1": 195, "lines": [{"frequency_cm-1": 51, "symmetry": "B3u (∥ a)", "relative_intensity": 0, "raman_active": false, "kinetic_energy": "Te 64%, Sr 32%"}, {"frequency_cm-1": 51, "symmetry": "B1u (∥ c)", "relative_intensity": 0, "raman_active": false, "kinetic_energy": "Te 64%, Sr 32%"}, {"frequency_cm-1": 76, "symmetry": "B2u (∥ b)", "relative_intensity": 0, "raman_active": false, "kinetic_energy": "Te 63%, Sr 34%"}, {"frequency_cm-1": 81, "symmetry": "Ag", "relative_intensity": null, "raman_active": true, "kinetic_energy": "Te 100%"}, {"frequency_cm-1": 82, "symmetry": "B2g", "relative_intensity": null, "raman_active": true, "kinetic_energy": "Te 100%"}, {"frequency_cm-1": 95, "symmetry": "B3g", "relative_intensity": null, "raman_active": true, "kinetic_energy": "Te 100%"}, {"frequency_cm-1": 96, "symmetry": "B1g", "relative_intensity": null, "raman_active": true, "kinetic_energy": "Te 100%"}, {"frequency_cm-1": 103, "symmetry": "B1u (∥ c)", "relative_intensity": 13, "raman_active": false, "kinetic_energy": "Sr 74%", "motion": "stretches Sr–Te"}, {"frequency_cm-1": 103, "symmetry": "B3u (∥ a)", "relative_intensity": 6, "raman_active": false, "kinetic_energy": "Sr 90%", "motion": "stretches Sr–Te"}, {"frequency_cm-1": 103, "symmetry": "Au", "relative_intensity": null, "raman_active": false, "kinetic_energy": "Sr 100%", "motion": "stretches Sr–Te"}, {"frequency_cm-1": 104, "symmetry": "B2u (∥ b)", "relative_intensity": 12, "raman_active": false, "kinetic_energy": "Sr 80%", "motion": "stretches Sr–Te"}, {"frequency_cm-1": 107, "symmetry": "Ag", "relative_intensity": null, "raman_active": true, "kinetic_energy": "Te 100%"}, {"frequency_cm-1": 115, "symmetry": "B1g", "relative_intensity": null, "raman_active": true, "kinetic_energy": "Te 100%"}, {"frequency_cm-1": 126, "symmetry": "B3u (∥ a)", "relative_intensity": 79, "raman_active": false, "kinetic_energy": "Sr 59%, Te 25%, Ca 15%", "motion": "stretches Sr–Te"}, {"frequency_cm-1": 131, "symmetry": "B2u (∥ b)", "relative_intensity": 100, "raman_active": false, "kinetic_energy": "Sr 51%, Ca 25%, Te 24%", "motion": "stretches Sr–Te"}, {"frequency_cm-1": 133, "symmetry": "B1u (∥ c)", "relative_intensity": 68, "raman_active": false, "kinetic_energy": "Sr 57%, Te 41%", "motion": "stretches Sr–Te"}, {"frequency_cm-1": 133, "symmetry": "B3u (∥ a)", "relative_intensity": 32, "raman_active": false, "kinetic_energy": "Sr 59%, Te 41%", "motion": "stretches Sr–Te"}, {"frequency_cm-1": 139, "symmetry": "B2u (∥ b)", "relative_intensity": 8, "raman_active": false, "kinetic_energy": "Sr 58%, Te 37%", "motion": "stretches Sr–Te"}, {"frequency_cm-1": 140, "symmetry": "B1u (∥ c)", "relative_intensity": 56, "raman_active": false, "kinetic_energy": "Ca 77%, Te 18%", "motion": "stretches Ca–Te"}, {"frequency_cm-1": 171, "symmetry": "B2u (∥ b)", "relative_intensity": 15, "raman_active": false, "kinetic_energy": "Ca 54%, Sr 45%", "motion": "stretches Ca–Te"}, {"frequency_cm-1": 181, "symmetry": "B3u (∥ a)", "relative_intensity": 17, "raman_active": false, "kinetic_energy": "Ca 71%, Sr 27%", "motion": "stretches Ca–Te"}]}, "structure": {"cell": {"a": 9.32, "b": 13.178, "c": 4.659}, "sites": [["Sr", "2a", 0, 0, 0], ["Sr", "4f", 0.25, 0.25, 0.5], ["Ca", "2b", 0.5, 0, 0], ["Te", "4h", 0.2584, 0, 0.5], ["Te", "4i", 0, 0.2543, 0]], "relaxed_in": "r²SCAN+rVV10", "starting_structure": "a calculated one from the Alexandria database"}, "ground_state": {"method": "r²SCAN+rVV10", "program": "dft", "energy_above_hull_meV_per_atom": 8, "magnetic_order": "none"}, "notes_on_the_results": {"notes": ["The Born charges, as means over directions and each element's atoms, are 2.36 for Sr, 2.38 for Ca and −2.36 for Te."]}, "run_times": {"this_property": ["r²SCAN+rVV10 finite-difference Γ-point phonons with their ground state (8 atoms, 54 k-points): 38 s on 16 vCPUs (AMD EPYC).", "r²SCAN DFPT permittivity and Born charges with their ground state (8 atoms, 54 k-points, further k-points of its own for the field's response): 32 s on 16 vCPUs (AMD EPYC).", "Together these used 19 vCPU-minutes."]}}